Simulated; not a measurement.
{"formula": "Sr2YVO6", "space_group": "C2/m", "property": "lattice thermal conductivity", "of": {"temperature_K": 300}, "method": {"name": "harmonic phonons by finite displacements in r²SCAN", "program": "Our DFT code for the forces and phonopy 4.13 for the interpolation, with our own scripts for the force constants and sums", "known_error": "In our tests of r²SCAN, 11 of 136 crystals with a measured structure had an imaginary mode, and in 7 crystals whose lowest mode was at 20i to 73i cm⁻¹, VASP's lay within 9 cm⁻¹ of it."}, "notes": ["Wavevectors q are in the reciprocal axes of the conventional cell.", "The remaining notes are on the crystal's structure and ground state.", "The gap in r²SCAN is typically 20 to 30% too narrow, by our tests."], "caution": "Some of these results are doubtful; see the notes after them.", "values": {"conductivity_W_per_m_K": null}, "structure": {"cell": {"a": 9.828, "b": 5.697, "c": 5.76, "beta": 125.08}, "sites": [["Sr", "4i", 0.2473, 0, 0.7393], ["Y", "2a", 0, 0, 0], ["V", "2d", 0, 0.5, 0.5], ["O", "4i", 0.2721, 0, 0.201], ["O", "8j", 0.039, 0.2677, 0.3118]], "relaxed_in": "r²SCAN", "starting_structure": "a calculated one from the Alexandria database"}, "ground_state": {"method": "r²SCAN", "program": "our DFT code", "energy_above_hull_meV_per_atom": 117, "magnetic_order": "none"}, "notes_on_the_results": {"notes": ["No conductivity was calculated, since the Boltzmann equation needs every phonon to be real.", "There are imaginary modes at 1 of the 6 wavevectors that were calculated. The lowest calculated mode is 57i cm⁻¹ at the zone-boundary point q = (1, 0, 0). It has 52% of its kinetic energy on O and 48% on Sr. O moves furthest. So the crystal would distort at 0 K, unless zero-point motion prevents it. Heat can make such a structure stable, which harmonic phonons can't show."]}, "run_times": {"this_property": ["Our DFT code, r²SCAN single point, 23 runs (10 atoms, 192 k-points): 22 to 52 s each on 4 vCPUs (Intel Xeon), summing to 14 min.", "Our DFT code, r²SCAN single point, 62 runs (20 atoms, 96 k-points): 7 to 37 s each on 16 vCPUs, summing to 16 min.", "Our DFT code, r²SCAN DFPT permittivity and Born charges with their ground state (10 atoms, 5×5×5 k-mesh, further k-points of its own for the field's response): 20 s on 16 vCPUs (Intel Xeon).", "phonopy, phonon spectrum and thermal properties from given force constants (10 atoms): 5 s on 4 vCPUs (AMD EPYC).", "phonopy, phonon density of states from given force constants (10 atoms): 3 s on 4 vCPUs (AMD EPYC).", "Together these used 5.2 vCPU-hours."]}}